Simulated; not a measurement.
{"formula": "BaZnF4", "space_group": "Cmc2_1", "property": "lattice thermal conductivity", "of": {"temperature_K": 300}, "method": {"name": "the phonons' Boltzmann equation with three-phonon, four-phonon and isotope scattering, and wave-like tunnelling between branches, on forces from r²SCAN", "program": "The DFT code, phono3py 4.13 and FourPhonon 1.3, with our own scripts for the force constants", "known_error": "In our tests near 300 K, some in PBEsol, crystals that were too anharmonic for this method or had imaginary modes came out at 0.3 to 4 times the measured value."}, "notes": ["An element's sites are numbered in the order in which the structure lists them.", "Wavevectors q are in the reciprocal axes of the conventional cell.", "The remaining notes are on the crystal's structure and ground state.", "The gap of a halide in r²SCAN is typically 25 to 35% too narrow, by our tests."], "caution": "Some of these results are doubtful; see the notes after them.", "values": {"conductivity_W_per_m_K": null}, "structure": {"cell": {"a": 4.212, "b": 14.497, "c": 5.823}, "sites": [["Ba", "4a", 0, 0.1463, 0], ["Zn", "4a", 0, 0.4122, 0.0375], ["F", "4a", 0, 0.0777, 0.5483], ["F", "4a", 0, 0.3012, 0.2394], ["F", "4a", 0, 0.3312, 0.767], ["F", "4a", 0, 0.4718, 0.3615]], "relaxed_in": "r²SCAN", "starting_structure": "a measured one from the Crystallography Open Database"}, "ground_state": {"method": "r²SCAN", "program": "dft", "energy_above_hull_meV_per_atom": 2, "magnetic_order": "none"}, "notes_on_the_results": {"notes": ["The conductivity isn't settled, since at 300 K the calculated widths of its phonons are on average 10.8% of their frequencies, and we trust this perturbation theory only up to 8%. The fitted force constants give no imaginary phonon.", "The solution itself came to 1.27 W/(m K), as a mean over directions. That and the figures below may be far off, and count as no values. In our tests, crystals that were too anharmonic mostly came out at 0.4 to 0.9 times their measured conductivities, but CuI at 4 times. The force constants were fitted to the forces in 118 randomly displaced supercells, with Born charges found by perturbation theory with r²SCAN.", "By direction, the solution came to 1.55 W/(m K) along a, 1.04 along b and 1.22 along c.", "The heat capacity is 2.51 MJ/(m³ K). In displacements as large as classical thermal motion's, the cubic forces are 24% of the harmonic ones. The strongest bonds set that figure, which says little of a loosely held atom. Over all the modes, most of which carry little heat, the phonons' widths are on average 10.8% of their frequencies. Four-phonon collisions make 21% of the scattering of those that carry the heat.", "Half of the heat is carried by phonons below 36 cm⁻¹, and nine tenths below 179, in a spectrum that reaches 498. Half is carried by free paths of over 16 nm, in modes that hold 0.33% of the heat capacity. Half is carried by phonons that are faster than 2.3 km/s, and half by those that live longer than 5.5 ps. These medians follow whichever modes still carry the heat, so more scattering can raise them.", "By frequency, in steps of 50 cm⁻¹ from zero, the shares of the heat are 66, 12, 9, 4, 3 and 2%, with 4% above 300. By branch, counted from the lowest at each wavevector, the first 6 carry 11, 45, 14, 2, 2 and 2%, and the other 30 together 24%.", "These are the 8 modes with the largest shares of the heat on this mesh of 702 wavevectors, each with its number of equivalent wavevectors, its frequency, speed and lifetime, and their joint share: branch 2 at q = (1/13, 0, 0), ×2, 18 cm⁻¹, 2.8 km/s, 74 ps, 7.8%; branch 2 at q = (0, 0, 1/9), ×2, 18 cm⁻¹, 2.8 km/s, 63 ps, 7.1%; branch 2 at q = (0, 1/3, 0), ×2, 18 cm⁻¹, 2.4 km/s, 45 ps, 4.5%; branch 2 at q = (0, 1/3, 1/9), ×4, 26 cm⁻¹, 2.5 km/s, 25 ps, 4.4%; branch 3 at q = (0, 0, 1/9), ×2, 26 cm⁻¹, 3.9 km/s, 14 ps, 2.9%; branch 1 at q = (1/13, 0, 0), ×2, 15 cm⁻¹, 2.3 km/s, 36 ps, 2.5%; branch 2 at q = (1/13, 1/3, 0), ×4, 24 cm⁻¹, 2.5 km/s, 13 ps, 2.2%; branch 3 at q = (1/13, 1/3, 0), ×4, 42 cm⁻¹, 4.2 km/s, 4.0 ps, 1.9%. The modes nearest Γ also stand for the longer waves that the mesh misses, so their shares, and those of the lowest frequencies, depend on the mesh. The four-phonon rates are sampled at random, so the lifetime and share of a mode that is scattered mostly that way can be far off.", "It would be 23% higher without four-phonon scattering, the same with one isotope of each element, and the same by relaxation times, which treat every collision as resisting the flow. Tunnelling between modes gives 36% of it, or 0.46 W/(m K), which is left out of the shares of the heat above. Our own correction for the longest sound waves, which phono3py's mesh samples poorly, gives 11% of the conductivity. In grains of 100 nm, whose walls scatter every phonon, it is 1.07 W/(m K), or 84% as much. Of the heat in those grains, tunnelling aside, half is carried below 45 cm⁻¹ and nine tenths below 220, and the lowest three branches carry 61%. With the bulk crystal's tunnelling, the conductivity within such a grain is 1.31 W/(m K) along a, 0.89 along b and 1.00 along c. Tunnelling isn't calculated again for the mean values without four-phonon scattering, with one isotope of each element and in grains, but is held at 0.46 W/(m K).", "By the fitted force constants, the lowest optical mode at Γ is 53 cm⁻¹, with 60% of its kinetic energy on Ba and 30% on F (13% on F3); and the lowest mode of the waves that double the cell, at q = (1/2, 1/2, 1/2), is 21 cm⁻¹, with 72% of its kinetic energy on Ba and 25% on F (14% on F1). Under 40 cm⁻¹ the fit can be off by tens of cm⁻¹, and can hide a weak instability.", "At 300 K its phonons are strongly damped. Heat then also shifts their frequencies, which is left out, and can change the value by a third or more.", "A separate calculation of its harmonic spectrum, by frozen waves, found no imaginary mode at its own wavevectors."]}, "run_times": {"this_property": ["Drawing of randomly displaced supercells: 2 s on 4 vCPUs (AMD EPYC).", "r²SCAN single point, 56 runs: from 10 s (48 atoms, 4 k-points) to 21 s (36 atoms, 12 k-points) on 4 vCPUs (AMD EPYC), summing to 14 min.", "r²SCAN single point, 66 runs: from 7 s to 14 s (both of those: 60 atoms, 6 k-points) on 16 vCPUs (AMD EPYC), summing to 11 min.", "r²SCAN DFPT permittivity and Born charges with their ground state (12 atoms, 48 k-points, further k-points of its own for the field's response): 9 s on 16 vCPUs (AMD EPYC).", "phono3py and FourPhonon, phonon Boltzmann transport with three-phonon scattering and randomly sampled four-phonon processes, after a fit of force constants to given forces (12 atoms, 702 three-phonon q-points): 3.3 min on 16 vCPUs (AMD EPYC).", "Together these used 4.7 vCPU-hours."]}}